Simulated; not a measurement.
{"film": "amorphous In–Ga–Mg oxide (In:Ga:Mg = 1:1:1)", "defect": "a proton", "series": "Protons in whole cells of amorphous oxides, from film to film", "method": "Plane-wave PAW DFT in our DFT code, at the one k-point (¼, ¼, ¼) and at the film's own fixed lattice. r²SCAN found the structures, with the middle of a smooth cutoff at 330 eV in the searches and then at 540 eV. HSE06, DD-PBE0 and HISS are single points at those structures, at 510 eV. DD-PBE0 has 1/ε∞ = 0.3 of exact exchange, by the film's calculated ε∞, and HISS is a double range-separated hybrid. An even number of electrons was relaxed without spin, and then tested for a lower magnetic state in r²SCAN, but not in the hybrids. \"HSE06, relaxed\" has each structure converged again in HSE06. The search alone was at the k-point (½, ½, ½). A site is named by the metals about its O in the perfect film. The proton was relaxed from three starts on every O, and from more on the lower ones, with no anneal of the film. The hydride was relaxed in holes throughout the cell, and again about the lowest. A minimum or a hop wasn't kept if its atoms that move over 0.5 Å are 20 or more, and form a chain across the cell, and so join their own images. A glass can relax for good when it's disturbed. So at low or limiting minima the defect was undone and the film relaxed, and any gain of over 0.05 eV was added back there, and at each minimum that is nearer to that film than to the first. That test can miss a gain, so a low site may still owe some of its depth to one. It can also find a gain that a form hadn't taken, which puts that form too high. At −1, H was also searched throughout the cell as a hydroxyl beside two electrons that metals trap, mostly by drawing two metals together as the O between them made way, or by making room for a lone pair on any Sn, Sb or Ge. That search was at (¼, ¼, ¼), and passed over any form whose undoing left the glass itself lower. Each such form has its own correction for images. It had no hops, so how fast it arises is unknown. Hops between those minima were then tried in rounds, the likeliest to carry the flow first, by nudged elastic bands or from guessed saddles, and each saddle was converged and relaxed down both sides. It gets the lesser of their gains, and lies no lower than either. A converged elastic band also joins its own ends, at its top, and a low one that failed to was run longer, with twice the images. A band can step over a narrow saddle or a gain, or pass through a minimum or a hop that spans the cell, and so may join its ends too low. The search paired only minima whose O lie within 3.5 Å in the perfect film, and tried at most two hops between two O. But the film can shift two O together, so a last stage also allowed pairs whose O lie further apart, and any hop that was guessed to be low. It tried those that were likely to lower the way across, in up to six rounds. The long-range barrier is the top of the lowest way that was found from a site to its own periodic image, over the cell's lowest site, without the zero-point energy. The diffusivity D is that of one defect in equilibrium on the whole periodic network, as the mean of three axes. The search aims at the lowest way in any direction, so D is often that of one channel, which repeats from cell to cell. Rates are from harmonic transition-state theory with quantum modes and no thermal expansion, times Skodje and Truhlar's tunnelling factor for a parabolic barrier. A prefactor is one saddle's rate divided by exp(−barrier/kT), so it includes the zero-point energy, which the barrier leaves out. Every method's rate has r²SCAN's prefactor, in which any other mode within 15 cm⁻¹ of zero counts as 15. The modes are the whole cell's, at the search's settings. A site's share of the time includes its vibrations' free energy, and a rate from the lowest site counts only for that site's share. Only the sites and saddles that matter most were converged at 540 eV, and have their own hybrids and modes. The rest keep the search's energies, moved as those moved on average, though a hybrid can reorder them by a few tenths of an eV. A step's free energy is never taken as lower than that of either end. Where unconverged minima more than halved D in that way, the weightiest were converged too. A missed hop would make D too low, and a missed deeper site too high. A real film also has rarer and deeper sites than one cell, and other defects that trap, so fewer defects should move more slowly there. A formation energy has the Fermi level at the same method's conduction edge, with the atoms at rest, counts O from ½O₂ and H from ½H₂, and has Kumagai and Oba's correction for a charge's images, as the mean over the cell's converged structures at that charge. The level is the Fermi level at which the lowest forms that were found at the two charges tie, wherever they lie in the cell. It's counted from that edge, so one in the gap is negative. D at the edge is for the Fermi level at the conduction edge, if the proton freely becomes the cell's lowest hydride or, where that was searched, its lowest hydroxyl beside two trapped electrons, which are assumed not to move. It counts H's own three modes in each. A hydride can in fact hop, which may raise it by several decades where the (+1/−1) level is in the gap, while a lower form at −1 would lower it. A metal counts as bonded to O and to H within 2.65 and 2.45 Å for In, 2.35 and 2.2 Å for Ga and 2.65 and 2.45 Å for Mg. A bond to O is broken or made if it passes that by 0.15 Å on both sides.", "film's_making": "The film is modelled by 6 cubic and periodic cells of 154 atoms, with no surface and no hydrogen of their own. They're fully oxidised (In at +3, Ga at +3, Mg at +2), so no cation dopes them, and they have no carriers. A learned potential cooled each from a melt, at 30 K/ps from 1,900 to 700 K, at no pressure. Its cations began mixed at random, and cells so small can't show whether they would separate. r²SCAN relaxed the cells to zero pressure, though a cube keeps a shear stress, mostly of 1 to 2 GPa, and aged them: it put a vacancy (neutral, and +2) or a proton at each O, or a hydride beside each metal atom, relaxed, undid that and relaxed again, and kept forms that were over 0.04 eV lower with no O–O or metal–metal bond. A wider search can still find lower ones. A sputtered or ALD film isn't made so, and its structure may differ.", "known_errors": "The following tests are of the same methods in amorphous In–Ga–Zn oxides, and not in this film. In six cells of different compositions, r²SCAN's search went on with more starts at every O and about 70% more hops, but within its limits on which minima it pairs. That moved the barrier by at most 0.04 eV (3%), and D at 300 °C by at most 0.4 of a decade. An anneal by a learned potential, of 32 ps at up to 900 K, then led to a deeper site in two, by 0.12 and 0.18 eV (9 and 15% of the barrier, and about a decade in D), or in all six, by up to 0.5, if changes that span the cell count. In 14 cells the lowest site and the two weightiest saddles were converged again in a cell eight times as large, in r²SCAN at the lower cutoff and with no new search. The heights of 27 saddles moved by 0.12 eV (root mean square; 9% of the mean barrier), and by up to 0.3, while 1 didn't converge. None of those cells was of lowered density. Some of a site's depth in a hybrid may be a gain of the film's that r²SCAN lacks. The remaining tests were of single hops in such films. At the full cutoff and with opposite finite differences, 12 hops' r²SCAN prefactors moved by 0.08 of a decade (root mean square; 20%), but the harmonic approximation itself wasn't tested. At the same structures, 31 r²SCAN barriers differed in VASP by 0.05 eV (root mean square; 6%). Against the RPA at the same structures, 36 barriers of defects with H were on average 12% lower in r²SCAN, and 7 to 8% in HSE06 and DD-PBE0, while HISS's scattered by 12%. For 24 of bare vacancies, the root mean square difference was 5% in HSE06 and DD-PBE0, 10% in r²SCAN and 14% in HISS.", "lab_check": "Nothing that this method gives for defects in this film has been checked against measurements. Against six measured amorphous oxides with Sn or Mg, HSE06's gaps were on average 31% too narrow, and HISS's and DD-PBE0's 12 and 15% off (root mean squares). What follows is of the same method in oxides of In, Ga and Zn alone. For H⁺ in crystalline In₂O₃, HSE06's diffusivity at 450 °C was 6 times the measured one, within our bar of 30 times, but its activation energy was 44% (0.21 eV) too high, which misses our bar of 25%. In amorphous InGaZnO₄, HSE06's diffusivity (a geometric mean of eight cells) was off from four measured ones by a factor of 12 (from the logarithms' root mean square), within the bar of 30, being about 12 times too low at 100 °C and 19 times too high at 400. Its activation energy was 54% (0.44 eV) over the slope through those four, which misses the bar of 25%, and the other methods' were 46 to 68% over. The search was widened after the first comparison, in which HSE06 had a factor of 14 and 61%. The four are from one study, by way of a later paper's figure, of films rich in H whose ratio we took to be 1:1:1, and don't lie on one line: deuterium's slope up to 200 °C is 0.89 eV, and H's from 300 °C is 1.29. In crystalline ZnO, where we set no bar as measured slopes disagree, HSE06's diffusivity at 300 °C was about 85 times two measured ones, which traps may lower. Models of films' anneals and transistors' drift that were built on like calculations have missed their tests against measurements.", "cell": {"name": "cell 1", "atoms": "In22 Ga22 Mg22 O88", "side_Å": 12.43, "film's_density_g/cm³": 5.2, "defects_per_cm³": "5e+20"}, "search": "399 relaxations and 467 tried hops (17 of them in the last stage) gave 342 minima and 354 saddles that were kept. Of those, 5 sites and 20 tops were converged at 540 eV and kept, which in r²SCAN at 300 °C have 99% of the defect's time and 80% of the resistance. The main ones are given.", "lowest_sites": [{"site": "O 115 (In2Mg2)", "hydrogen": [{"nearest_O_Å": 0.984, "next_O_Å": 1.79, "between_those_O_Å": 2.68, "nearest_O's_metals": "Mg at 2.01 Å (5 O), In at 2.13 Å (5 O), Mg at 2.22 Å (5 O)", "Bader_charge_e": 0.61}], "film's_change": {"furthest_move": "Mg by 1.74 Å", "move_over_0.5_Å": "3 Mg, 3 In and 3 O", "bonds_broken": "6 In–O, 1 Ga–O and 4 Mg–O", "bonds_made": "3 In–O and 4 Mg–O"}, "over_the_lowest_eV": {"r²SCAN": 0.0, "HSE06": 0.0, "DD-PBE0": 0.0, "HISS": 0.0, "HSE06, relaxed": 0.0}, "share_of_the_defect's_time_in_r²SCAN": {"100 °C": "1%", "400 °C": "1%"}, "notes": ["Here or in a minimum beside it the film itself has relaxed for good, for which 0.16 eV, from the search, was added to every method's energy."]}, {"site": "O 150 (In2GaMg)", "hydrogen": [{"nearest_O_Å": 0.984, "next_O_Å": 1.71, "between_those_O_Å": 2.67, "nearest_O's_metals": "Mg at 2.06 Å (5 O), In at 2.10 Å (5 O), In at 2.42 Å (6 O)", "Bader_charge_e": 0.61}], "film's_change": {"furthest_move": "O by 1.67 Å", "move_over_0.5_Å": "4 O and 3 In", "bonds_broken": "5 In–O and 2 Ga–O", "bonds_made": "4 In–O and 2 Mg–O"}, "over_the_lowest_eV": {"r²SCAN": 0.01, "HSE06": 0.09, "DD-PBE0": 0.12, "HISS": 0.13, "HSE06, relaxed": 0.08}, "share_of_the_defect's_time_in_r²SCAN": {"100 °C": "52%", "400 °C": "42%"}, "notes": ["Here or in a minimum beside it the film itself has relaxed for good, for which 0.14 eV, from the search, was added to every method's energy."]}, {"site": "O 122 (InMg3)", "hydrogen": [{"nearest_O_Å": 0.992, "between_those_O_Å": 2.57, "nearest_O's_metals": "Mg at 2.04 Å (5 O), Mg at 2.12 Å (5 O), In at 2.25 Å (6 O)", "Bader_charge_e": 0.61}], "film's_change": {"furthest_move": "Mg by 0.59 Å", "move_over_0.5_Å": "1 Mg", "bonds_broken": "1 Mg–O"}, "over_the_lowest_eV": {"r²SCAN": 0.04, "HSE06": 0.21, "DD-PBE0": 0.26, "HISS": 0.38, "HSE06, relaxed": 0.19}, "share_of_the_defect's_time_in_r²SCAN": {"100 °C": "32%", "400 °C": "27%"}}], "lowest_way_across_in_r²SCAN": {"steps": 27, "sites": "O 94 (Ga2Mg), O 125 (In2Mg), O 75 (InGaMg2), O 142 (In2GaMg), O 71 (In2Ga), O 69 (In2Ga), O 127 (In2Ga), O 103 (In3), O 114 (InGa2), O 116 (In2Mg), O 94 (Ga2Mg)"}, "limiting_steps": [{"step": "the proton moves to another O", "top": "a saddle", "sites": ["In3Ga", "InGa2"], "H_moves_Å": 1.82, "film's_change": {"furthest_move": "Ga by 0.49 Å", "bonds_broken": "1 Ga–O"}, "hydrogen": [{"nearest_O_Å": 1.194, "next_O_Å": 1.32, "between_those_O_Å": 2.49, "nearest_O's_metals": "Ga at 1.84 Å (4 O), Ga at 1.86 Å (4 O)", "Bader_charge_e": 0.62}], "atoms_within_3.5_Å_of_the_moving_H_xyz": "H 0.00 0.00 0.00; O -0.22 -1.16 -0.17; O 0.12 1.31 -0.07; Ga 0.84 -1.47 -1.66; O 1.94 -0.04 -1.37; In -2.06 1.39 -0.01; Ga 1.10 1.55 -1.69; Ga -0.64 -2.74 0.66; O -1.96 0.62 -2.10; O -1.73 1.11 2.10; In 2.29 0.05 1.96; O 2.14 -1.91 1.51; O -3.27 -0.41 0.06", "imaginary_wavenumber_cm⁻¹": 1094, "over_the_lowest_site_eV": {"r²SCAN": 1.22, "HSE06": 1.41, "DD-PBE0": 1.5, "HISS": 1.65, "HSE06, relaxed": 1.4}, "prefactor_from_r²SCAN's_lowest_site_THz": {"100 °C": 57000.0, "200 °C": 14000.0, "300 °C": 6100.0, "400 °C": 3600.0}, "share_of_the_network's_resistance_in_r²SCAN": {"100 °C": "14%", "400 °C": "18%"}}, {"step": "the proton turns on its O", "top": "a saddle", "sites": ["Ga2Mg"], "H_moves_Å": 2.45, "film's_change": {"furthest_move": "O by 0.66 Å", "move_over_0.5_Å": "1 O"}, "hydrogen": [{"nearest_O_Å": 0.961, "next_O_Å": 2.27, "between_those_O_Å": 2.79, "nearest_O's_metals": "Ga at 1.80 Å (4 O), Mg at 1.93 Å (5 O)", "Bader_charge_e": 0.58}], "atoms_within_3.5_Å_of_the_moving_H_xyz": "H 0.00 0.00 0.00; O 0.32 0.74 0.52; Ga -1.10 1.10 1.58; O -1.90 0.49 -1.15; Ga 1.02 -1.81 -1.10; O -0.52 -2.30 -0.17; O 0.60 -0.45 -2.26; Mg 2.19 0.93 0.92; Ga -0.62 0.95 -2.33; O 2.32 -1.27 0.12; O -2.20 -0.44 1.53; Mg -2.35 -1.32 -0.36; O -2.42 2.21 0.91; O 0.24 2.51 -2.30; O 2.71 2.10 -0.54", "imaginary_wavenumber_cm⁻¹": 240, "over_the_lowest_site_eV": {"r²SCAN": 1.19, "HSE06": 1.42, "DD-PBE0": 1.49, "HISS": 1.66, "HSE06, relaxed": 1.42}, "prefactor_from_r²SCAN's_lowest_site_THz": {"100 °C": 5200.0, "200 °C": 3600.0, "300 °C": 3100.0, "400 °C": 2800.0}, "share_of_the_network's_resistance_in_r²SCAN": {"100 °C": "20%", "400 °C": "14%"}}, {"step": "the proton moves to another O", "top": "a saddle", "sites": ["In2Mg", "Ga2Mg"], "H_moves_Å": 1.02, "film's_change": {"furthest_move": "Ga by 0.80 Å", "move_over_0.5_Å": "1 Ga", "bonds_broken": "1 Ga–O", "bonds_made": "1 Ga–O"}, "hydrogen": [{"nearest_O_Å": 1.233, "next_O_Å": 1.24, "between_those_O_Å": 2.47, "nearest_O's_metals": "In at 2.11 Å (5 O), Mg at 2.20 Å (6 O), In at 2.32 Å (6 O)", "Bader_charge_e": 0.61}], "imaginary_wavenumber_cm⁻¹": 931, "over_the_lowest_site_eV": {"r²SCAN": 1.28, "HSE06": 1.58, "DD-PBE0": 1.7, "HISS": 1.96, "HSE06, relaxed": 1.58}, "prefactor_from_r²SCAN's_lowest_site_THz": {"100 °C": 350000.0, "200 °C": 110000.0, "300 °C": 52000.0, "400 °C": 32000.0}, "share_of_the_network's_resistance_in_r²SCAN": {"100 °C": "19%", "400 °C": "12%"}}, {"step": "the proton turns on its O", "top": "a saddle", "sites": ["InGaMg2"], "H_moves_Å": 1.87, "film's_change": {"furthest_move": "Mg by 1.64 Å", "move_over_0.5_Å": "2 Mg and 1 O", "bonds_broken": "1 In–O and 3 Mg–O", "bonds_made": "1 Ga–O and 4 Mg–O"}, "hydrogen": [{"nearest_O_Å": 0.978, "next_O_Å": 1.89, "between_those_O_Å": 2.81, "nearest_O's_metals": "Ga at 1.86 Å (4 O), In at 2.13 Å (5 O)", "Bader_charge_e": 0.62}], "atoms_within_3.5_Å_of_the_moving_H_xyz": "H 0.00 0.00 0.00; O 0.64 -0.11 0.73; O -1.34 0.87 -1.01; Mg -0.37 2.38 -0.15; Mg -1.89 -0.94 -1.40; Ga 2.18 -1.15 0.63; In 0.39 0.87 2.61; O 1.21 1.10 -2.26; O -0.93 -2.50 -1.13; O 1.60 2.60 0.19; O -1.10 2.17 1.88; O 2.59 -1.39 -1.16; Mg -0.68 1.04 -2.95; O -2.32 -1.88 1.44; Ga 1.96 -0.52 -2.67; O -0.03 -1.13 3.16", "imaginary_wavenumber_cm⁻¹": 69, "over_the_lowest_site_eV": {"r²SCAN": 1.32, "HISS": 1.72}, "prefactor_from_r²SCAN's_lowest_site_THz": {"100 °C": 3600.0, "200 °C": 2400.0, "300 °C": 1900.0, "400 °C": 1700.0}, "share_of_the_network's_resistance_in_r²SCAN": {"100 °C": "1%", "400 °C": "3%"}, "sets_the_barrier_in": ["HSE06"]}, {"step": "the proton moves to another O", "top": "a saddle", "sites": ["In2Mg", "Ga2Mg"], "H_moves_Å": 1.53, "film's_change": {"furthest_move": "Ga by 0.95 Å", "move_over_0.5_Å": "1 Ga", "bonds_broken": "1 Ga–O", "bonds_made": "1 Ga–O"}, "hydrogen": [{"nearest_O_Å": 1.221, "next_O_Å": 1.23, "between_those_O_Å": 2.38, "nearest_O's_metals": "Mg at 2.11 Å (5 O), In at 2.12 Å (5 O), In at 2.16 Å (5 O)", "Bader_charge_e": 0.62}], "atoms_within_3.5_Å_of_the_moving_H_xyz": "H 0.00 0.00 0.00; O 1.14 0.38 -0.19; O -0.84 -0.73 0.54; Mg 0.92 -0.91 1.46; O -1.08 0.88 -1.92; Ga -1.81 -0.75 -1.79; In 1.02 2.48 -0.45; Ga -2.21 -0.63 1.69; O -0.55 -2.08 -1.89; O 0.65 0.68 2.75; In 2.48 -0.67 -1.52; O 1.06 -2.94 0.60; Ga 0.10 0.77 -3.28; Ga -0.28 -3.38 -0.62", "imaginary_wavenumber_cm⁻¹": 948, "over_the_lowest_site_eV": {"r²SCAN": 1.29, "HSE06": 1.58, "DD-PBE0": 1.7, "HISS": 1.95, "HSE06, relaxed": 1.58}, "prefactor_from_r²SCAN's_lowest_site_THz": {"100 °C": 1300000.0, "200 °C": 310000.0, "300 °C": 130000.0, "400 °C": 77000.0}, "share_of_the_network's_resistance_in_r²SCAN": {"100 °C": "1%", "400 °C": "1%"}, "sets_the_barrier_in": ["r²SCAN"]}, {"step": "the proton turns on its O", "top": "a saddle", "sites": ["GaMg3"], "H_moves_Å": 2.34, "film's_change": {"furthest_move": "O by 0.42 Å"}, "hydrogen": [{"nearest_O_Å": 0.954, "next_O_Å": 2.46, "between_those_O_Å": 3.16, "nearest_O's_metals": "Ga at 1.88 Å (4 O), Mg at 1.96 Å (4 O)", "Bader_charge_e": 0.53}], "atoms_within_3.5_Å_of_the_moving_H_xyz": "H 0.00 0.00 0.00; O 0.89 -0.29 0.20; Mg -2.04 -0.57 -0.74; Ga 1.37 -2.00 -0.39; O -2.10 -0.38 1.23; O -0.71 -0.75 -2.25; Mg 2.01 1.10 1.00; Mg -1.12 1.03 2.24; O 0.85 1.34 2.53; O -0.37 2.88 -1.28; Ga 1.30 2.27 -1.81; O 0.13 -3.16 -1.08; O 2.54 -1.39 -1.68; O 2.66 1.94 -0.62; O -0.14 -1.39 3.07", "imaginary_wavenumber_cm⁻¹": 678, "over_the_lowest_site_eV": {"r²SCAN": 1.27, "HSE06": 1.53, "HISS": 1.74}, "prefactor_from_r²SCAN's_lowest_site_THz": {"100 °C": 6700.0, "200 °C": 4300.0, "300 °C": 3500.0, "400 °C": 3100.0}, "share_of_the_network's_resistance_in_r²SCAN": {"100 °C": "0%", "400 °C": "1%"}, "sets_the_barrier_in": ["DD-PBE0", "HSE06, relaxed"]}, {"step": "the proton moves to another O", "top": "a saddle", "sites": ["In3", "In2Ga"], "H_moves_Å": 2.61, "film's_change": {"furthest_move": "In by 0.44 Å", "bonds_broken": "1 In–O"}, "hydrogen": [{"nearest_O_Å": 1.198, "next_O_Å": 1.27, "between_those_O_Å": 2.45, "nearest_O's_metals": "In at 2.18 Å (5 O), In at 2.26 Å (6 O), In at 2.36 Å (6 O)", "Bader_charge_e": 0.61}], "atoms_within_3.5_Å_of_the_moving_H_xyz": "H 0.00 0.00 0.00; O -0.40 -1.08 0.32; O 0.65 1.08 -0.11; Ga -0.52 2.27 0.71; Ga 2.36 -0.20 0.61; O -0.41 -0.23 -2.43; O 2.12 -0.60 -1.14; In 0.58 -1.94 -1.65; In -0.58 -0.53 2.51; O -2.12 1.68 -0.06; In 1.16 1.31 -2.25; O -0.26 1.67 2.41; Mg -1.91 1.06 -1.97; O 1.69 -0.23 2.44; In -2.09 -2.46 0.26", "imaginary_wavenumber_cm⁻¹": 915, "over_the_lowest_site_eV": {"r²SCAN": 1.19, "HSE06": 1.46, "DD-PBE0": 1.57, "HSE06, relaxed": 1.46}, "prefactor_from_r²SCAN's_lowest_site_THz": {"100 °C": 320000.0, "200 °C": 82000.0, "300 °C": 38000.0, "400 °C": 23000.0}, "share_of_the_network's_resistance_in_r²SCAN": {"100 °C": "0%", "400 °C": "0%"}, "sets_the_barrier_in": ["HISS"]}], "long-range_barrier_eV": {"r²SCAN": 1.29}, "its_range_across_methods": {"eV": 0.49, "percent_of_their_mean": 31}, "that_barrier_plus_the_lowest_site's_formation_energy_eV": {"r²SCAN": 0.5, "HSE06": 0.68, "DD-PBE0": 1.14, "HISS": 1.0, "HSE06, relaxed": 0.74}, "level_(+1/−1)_between_the_lowest_forms,_with_H⁻_alone_at_−1,_from_the_conduction_edge_eV": {"r²SCAN": 0.67, "HSE06": 0.65, "DD-PBE0": 0.2, "HISS": 0.43, "HSE06, relaxed": 0.6}, "that_level_with_the_lower_of_H⁻_and_a_hydroxyl_beside_two_trapped_electrons_eV": {"r²SCAN": 0.09, "HSE06": 0.03, "DD-PBE0": -0.38, "HISS": -0.1, "HSE06, relaxed": -0.02}, "methods_agree_on_that_one's_sign": false, "diffusivity": {"100 °C": {"log10_of_D_in_cm²/s": {"r²SCAN": -16.6, "HSE06": -18.8, "DD-PBE0": -19.8, "HISS": -22.3}, "range_in_decades": 5.6, "log10_of_D_at_the_edge": {"r²SCAN": -16.6, "HSE06": -18.8, "DD-PBE0": -29.5, "HISS": -24.7, "HSE06, relaxed": -18.8}, "proton's_over_deuteron's_in_r²SCAN": 2.0}, "200 °C": {"log10_of_D_in_cm²/s": {"r²SCAN": -13.5, "HSE06": -14.9, "DD-PBE0": -15.7, "HISS": -17.6, "HSE06, relaxed": -14.9}, "range_in_decades": 4.1, "log10_of_D_at_the_edge": {"r²SCAN": -13.5, "HSE06": -14.9, "DD-PBE0": -22.9, "HISS": -19.2, "HSE06, relaxed": -14.9}, "proton's_over_deuteron's_in_r²SCAN": 1.7}, "300 °C": {"log10_of_D_in_cm²/s": {"DD-PBE0": -13.0, "HISS": -14.6}, "range_in_decades": 3.1, "proton's_over_deuteron's_in_r²SCAN": 1.5}, "400 °C": {"log10_of_D_in_cm²/s": {"r²SCAN": -10.0, "HSE06": -10.8, "DD-PBE0": -11.2, "HSE06, relaxed": -10.7}, "range_in_decades": 2.5, "log10_of_D_at_the_edge": {"r²SCAN": -10.0, "HSE06": -10.8, "DD-PBE0": -15.7, "HISS": -13.1, "HSE06, relaxed": -10.7}, "proton's_over_deuteron's_in_r²SCAN": 1.4}}, "Arrhenius_fit_of_D": {"activation_energy_eV": {"r²SCAN": 1.11}, "log10_of_D0_in_cm²/s": {"r²SCAN": -1.7, "HSE06": -0.8, "DD-PBE0": -0.4, "HISS": -0.2, "HSE06, relaxed": -0.7}}, "notes": ["The defect was undone at 109 minima of charge +1, and gains of up to 0.16 eV were added back at 17 of all 342. Without that, r²SCAN's barrier in the search would be 1.44 eV and not 1.29."], "run_times": ["rough r²SCAN relaxations of a search, in our DFT code, 112 runs (154 atoms): 28 to 326 s each on 4 vCPUs (AMD EPYC, Intel Xeon).", "rough r²SCAN searches for saddles, from guesses or nudged elastic bands, with their descents, in our DFT code, 465 runs (155 atoms): 71 to 3,373 s each on 4 vCPUs (AMD EPYC, Intel Xeon).", "rough r²SCAN nudged elastic bands with twice the images, and their saddles and descents, in our DFT code (155 atoms): 897 s on 8 vCPUs (Intel Xeon).", "r²SCAN relaxation and single point, in our DFT code, 5 runs (155 atoms): 128 to 452 s each on 8 vCPUs (AMD EPYC, Intel Xeon).", "single points in HSE06, DD-PBE0, HISS, with the search for lower states, in our DFT code, 25 runs (155 atoms): 35 to 85 s each on one H100.", "HSE06 relaxation and single point, in our DFT code, 5 runs (155 atoms): 20 to 31 s each on one H100.", "the whole cell's rough r²SCAN force constants, by finite differences, in our DFT code, 25 runs (155 atoms): 116 to 188 s each on one H100.", "r²SCAN saddle search and single point, in our DFT code, 20 runs (155 atoms): 171 to 626 s each on 8 vCPUs (AMD EPYC, Intel Xeon).", "HSE06 saddle search and single point, in our DFT code, 20 runs (155 atoms): 27 to 62 s each on one H100.", "the molecule H₂ in each method, in our DFT code (2 atoms): 104 s on 8 vCPUs (AMD EPYC)."]}